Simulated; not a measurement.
{"formula": "Rh4SnAs3", "space_group": "Pm", "property": "plasma frequency and Fermi velocity", "method": {"name": "r²SCAN", "program": "The DFT code and BoltzTraP2 26.3.1", "known_error": "In our tests on 28 metals, its plasma frequencies missed the measured ones by 13% in the median and were mostly too high, most of all in the magnets Fe and FeSn, at 1.7 and 2.6 times the measured."}, "notes": ["BoltzTraP2 interpolated the bands from 1131 irreducible k-points. The sums over the Fermi surface are at 300 K, without spin–orbit coupling. The plasma frequency is Drude's, unscreened. All electrons are taken to have one mean free path λ, which isn't calculated. Correlations that make electrons heavier are left out."], "values": {"plasma_frequency_eV": 2.77, "rms_fermi_velocity_1e5_m_per_s": 3.3, "resistivity_times_mean_free_path_1e-16_ohm_m2": 24.9, "lowest_plasma_frequency_eV": 2.15, "highest_plasma_frequency_eV": 3.26, "resistivity_times_mean_free_path_along_best_axis_1e-16_ohm_m2": 20.0, "resistivity_times_mean_free_path_along_worst_axis_1e-16_ohm_m2": 43.8}, "structure": {"cell": {"a": 5.711, "b": 3.66, "c": 6.226, "beta": 90.17}, "sites": [["Rh", "1a", 0, 0, 0], ["Rh", "1a", 0.4894, 0, 0.9103], ["Rh", "1b", 0.0038, 0.5, 0.3709], ["Rh", "1b", 0.48, 0.5, 0.4985], ["Sn", "1a", 0.8023, 0, 0.6063], ["As", "1a", 0.3007, 0, 0.2813], ["As", "1b", 0.1897, 0.5, 0.7811], ["As", "1b", 0.6961, 0.5, 0.1081]], "relaxed_in": "r²SCAN", "starting_structure": "a calculated one from the Open Quantum Materials Database"}, "ground_state": {"method": "r²SCAN", "program": "dft", "energy_above_hull_meV_per_atom": 32, "magnetic_order": "none"}, "notes_on_the_results": {"notes": ["The plasma frequency is 3.26 eV along b, 2.80 at 5° from the normal to the ab plane and 2.15 at 5° from a, with a root mean square of 2.77. On their own k-mesh, these sums have 0.44 states per eV and atom at the Fermi level.", "The resistivity times λ is 20.0 × 10⁻¹⁶ Ω m² along b, 21.0 at 8° from the normal to the ab plane and 43.8 at 8° from a, with a harmonic mean of 24.9."]}, "run_times": {"this_property": ["r²SCAN single point with band energies, 5 runs (8 atoms, 350 k-points): from 14 s (bands at 155 k-points) to 27 s (bands at 1,131 k-points) on 16 vCPUs (AMD EPYC), summing to 99 s.", "BoltzTraP2, band interpolation and Boltzmann transport, 3 runs (8 atoms, 4 bands): from 3 s (155 irreducible k-points) to 6 s (1,131 irreducible k-points) on 4 vCPUs (AMD EPYC), summing to 12 s.", "Together these used 27 vCPU-minutes."]}}